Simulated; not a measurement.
{"film": "amorphous Si₄O₅N₂", "guest": "W", "charge": "0", "method": "Plane-wave PAW DFT in our DFT code, at Γ, in fixed periodic cells with one added atom of the guest. Many starts were proposed by a learned potential, and r²SCAN found every structure here, with a cutoff of 330 eV, coarse grids and a held total spin. Energies are single points at those structures, with a free spin and the program's search for lower electronic states, in r²SCAN, r²SCAN+rVV10 and PBEsol at 570 eV, and in HSE06 and DD-PBE0 at 510 eV. (The cutoffs are smooth, and the program's warnings quote their upper ends, 10% higher.) Another method may prefer another site, spin or path than r²SCAN's. DD-PBE0 is PBE0 with 1/ε∞ of exact exchange, here 0.39. A full shell with a wide gap was tested for a magnetic state only in r²SCAN. There is no spin–orbit coupling, and no thermal or zero-point term. A cell's highest filled and lowest empty Kohn–Sham levels are given where they lie at the guest, shifted for its images, which can put them outside the gap.", "cells": "The film is modelled by 6 periodic cells, with no surface, which were chosen from 32 for a low energy, a wide gap and few dangling bonds. First learned NEP potentials quenched them from the melt at a median rate of about 4 K/ps and a chosen density, with springs against gas molecules, and the learned PET-MAD-S 1.6 annealed those. r²SCAN, in an earlier build of our DFT code, then aged each by keeping whichever of over 100 local disturbances lowered it, and r²SCAN+rVV10 relaxed it to zero stress. This record uses 2 of them.", "check_against_measurements": "This film and charge haven't been checked. In the method's main check, which it missed, singly charged ions' barriers in SiO₂ and As₂Se₃ were about a quarter too low. Six looser comparisons were from 56% too low to 31% too high, and four disputed or doubtful measurements were missed by factors of 2 to 9.", "known_errors": "Cells' barriers scatter by a median 21% of their mean. A missed chain leaves a barrier too high, and a missed site too low. Searched twice as hard from another seed, 11 barriers under 2.8 eV moved by a mean of 7% (37% at worst). Higher ones are usually too high: 11 moved by a mean of 12% (39% at worst), mostly downwards. The RPA, at r²SCAN's structures, differed from 113 full shells' barriers by a mean of 4%, and VASP's r²SCAN from 14 barriers by 1%. In cells four times as large, 9 barriers at charge +1 moved by a mean of 1.4%, and 3 other saddles weren't found again. Real films have rarer and deeper traps, and other defects, than a few small cells do.", "film_alone": {"atoms_in_a_cell": {"N": 20, "O": 50, "Si": 40}, "density_g_per_cm3": 2.5, "r²SCAN_permittivity_at_Γ_as_a_median_of_three_cells": {"static": 4.71, "optical": 2.55}, "gap_at_Γ_eV": {"r²SCAN": 4.7, "r²SCAN+rVV10": 4.6, "PBEsol": 4.09, "HSE06": 5.65, "DD-PBE0": 7.7}}, "definitions": "A cell's barrier is the highest top on the lowest chain of hops found that takes the guest from its lowest site to a site at least 10 Å away, and counts from the lowest site. The search, in r²SCAN, pulled the guest from the low sites in many directions, ran elastic bands between some of them, converged the saddles that mattered, and relaxed to both sides of each. The other methods were run only at the first site and r²SCAN's one or two highest tops, so they can miss their own highest. It's that atom's own barrier, with no field and no other defect. The charge is the whole cell's, and the barrier has no correction for its images. The film's strain energy is that of its atoms as they stand, with the guest taken away, over the untouched film. Its lasting change compares the last site with the first, each emptied and relaxed. Two of the film's atoms count as bonded up to 0.33 Å over their covalent radii's sum, unless both are Si, Ge, B or P and they share two or more N, O or C neighbours. A bond is listed as broken or made only if their distance also changes by over 0.5 Å, and a metal's contacts with metals, Si or Ge aren't listed.", "this_charge's_mean_energy_over_the_stablest_at_mid-gap_eV": {"r²SCAN": 0.0, "HSE06": 0.0}, "mean_barrier_eV": {"r²SCAN": 4.14, "r²SCAN+rVV10": 4.11, "PBEsol": 4.14, "HSE06": 4.2, "DD-PBE0": 4.37}, "methods_spread_percent_of_r²SCAN's": 6, "methods_agree_on_the_cells'_order": true, "rates": {"about": "log₁₀ of the rate a second of such a move, from each method's mean barrier, with an assumed prefactor of 10¹³ a second, no field, and the film and the charge unchanged. An error of 0.2 eV is 1.5 powers of ten at 400 °C.", "100 °C": {"r²SCAN": -42.9, "r²SCAN+rVV10": -42.5, "PBEsol": -42.9, "HSE06": -43.7, "DD-PBE0": -46.0, "r²SCAN's_slowest_and_fastest_cells": [-49.8, -36.1]}, "400 °C": {"r²SCAN": -18.0, "r²SCAN+rVV10": -17.8, "PBEsol": -18.0, "HSE06": -18.4, "DD-PBE0": -19.7, "r²SCAN's_slowest_and_fastest_cells": [-21.8, -14.2]}}, "by_cell": {"cell 1": {"search": "9 paths that a learned potential proposed, 695 pulls (92 of them drawing together atoms of the film that had lost a bond) and 22 bands met 209 sites and 63 converged saddles, in 25,191 force calls, of which the last 7,341 gained little or nothing.", "barrier_eV": {"r²SCAN": 3.63, "r²SCAN+rVV10": 3.6, "PBEsol": 3.6, "HSE06": 3.67, "DD-PBE0": 3.76}, "r²SCAN": {"lowest_site": {"film's_bonds_changed": {"broken": {"Si–N": 1}}, "neighbours_Å": "N 2.04, Si 2.42, N 2.48", "guest's_Bader_charge_e": 0.75, "cell's_moment_μB": 4.0, "guest's_Hirshfeld_moment_μB": 3.36, "highest_filled_level": {"over_the_film's_valence_edge_eV": 2.57, "share_on_the_guest": 0.65}, "lowest_empty_level": {"over_the_film's_valence_edge_eV": 4.46, "share_on_the_guest": 0.57}, "film's_strain_energy_eV": 3.62, "atoms_within_3.6_Å_of_the_guest_xyz": "N -0.79 0.45 1.82; Si -1.75 -1.66 0.19; N 0.12 -0.64 -2.40; Si -2.50 0.26 1.94; O -3.02 -0.68 0.70; Si -0.63 0.75 -3.24; O 2.81 -1.15 -1.53; Si 1.61 -1.64 -2.52; N -1.99 -2.41 -1.36; Si -0.77 -2.20 -2.50; N -1.12 2.21 -2.37; Si -0.75 -0.07 3.45"}, "highest_top": {"distance_from_the_lowest_site_Å": 9.4, "film's_bonds_changed_since_then": {"made": {"Si–N": 1}}, "neighbours_Å": "O 2.14, O 2.18", "guest's_Bader_charge_e": 0.41, "cell's_moment_μB": 4.0, "guest's_Hirshfeld_moment_μB": 3.4, "highest_filled_level": {"over_the_film's_valence_edge_eV": 3.12, "share_on_the_guest": 0.51}, "lowest_empty_level": {"over_the_film's_valence_edge_eV": 4.3, "share_on_the_guest": 0.52}, "film's_strain_energy_eV": 1.4, "atoms_within_3.6_Å_of_the_guest_xyz": "O -0.35 1.08 -1.81; O 0.05 -1.65 1.42; Si -1.46 -2.20 0.74; Si 0.41 -0.15 -2.76; O -2.15 -1.93 -0.73; O 1.92 -0.62 -2.41; O 2.61 -1.57 0.76; Si -1.99 1.45 -2.00; Si 1.53 -2.41 1.58; O -2.63 2.13 -0.69; Si -2.22 -1.42 -2.25; N -0.79 -1.34 -3.19"}, "hops": [{"top_eV": 3.08, "neighbours_at_the_top_Å": "O 1.95, N 2.25, Si 2.54, Si 2.75", "next_site_eV": 1.31, "neighbours_there_Å": "O 1.96, N 2.05, Si 2.48, Si 2.69", "guest_moves_Å": 2.8, "film's_largest_move_Å": 1.8, "lesser_sites_passed": 1}, {"top_eV": 3.58, "neighbours_at_the_top_Å": "O 2.17, Si 3.16", "next_site_eV": 2.83, "neighbours_there_Å": "O 1.98, Si 2.43, O 2.51", "guest_moves_Å": 2.4, "film's_largest_move_Å": 2.2, "lesser_sites_passed": 3}, {"top_eV": 3.44, "neighbours_at_the_top_Å": "O 2.46, O 2.53", "next_site_eV": 1.25, "neighbours_there_Å": "N 2.02, O 2.30, Si 2.43, Si 3.26", "guest_moves_Å": 5.1, "film's_largest_move_Å": 1.0, "lesser_sites_passed": 2}, {"top_eV": 3.5, "neighbours_at_the_top_Å": "O 2.20, O 2.43, Si 3.24", "next_site_eV": 2.4, "neighbours_there_Å": "O 1.95, O 2.37, Si 2.48", "guest_moves_Å": 2.3, "film's_largest_move_Å": 1.2}, {"top_eV": 3.46, "neighbours_at_the_top_Å": "O 2.17, Si 2.65", "next_site_eV": 2.46, "neighbours_there_Å": "O 2.00, O 2.29, Si 2.43", "guest_moves_Å": 2.7, "film's_largest_move_Å": 1.4, "lesser_sites_passed": 1}, {"top_eV": 3.63, "neighbours_at_the_top_Å": "O 2.14, O 2.18", "next_site_eV": 2.46, "neighbours_there_Å": "O 1.94, Si 2.46, O 2.69, O 2.76", "guest_moves_Å": 1.3, "film's_largest_move_Å": 1.4}], "film's_bonds_changed_at_the_end": {"broken": {"Si–O": 1}, "made": {"Si–N": 1}}, "lasting_change_in_the_film_eV": 0.0}}, "cell 2": {"search": "11 paths that a learned potential proposed, 551 pulls (203 of them drawing together atoms of the film that had lost a bond) and 18 bands met 244 sites and 55 converged saddles, in 22,687 force calls, of which the last 7,510 gained little or nothing.", "barrier_eV": {"r²SCAN": 4.65, "r²SCAN+rVV10": 4.63, "PBEsol": 4.67, "HSE06": 4.73, "DD-PBE0": 4.98}, "r²SCAN": {"lowest_site": {"film's_bonds_changed": {"broken": {"Si–N": 1, "Si–O": 2}, "made": {"Si–O": 1}}, "neighbours_Å": "O 1.91, N 2.04, O 2.39, Si 2.49, Si 2.62", "guest's_Bader_charge_e": 1.33, "cell's_moment_μB": 2.0, "guest's_Hirshfeld_moment_μB": 1.65, "highest_filled_level": {"over_the_film's_valence_edge_eV": 1.23, "share_on_the_guest": 0.62}, "lowest_empty_level": {"over_the_film's_valence_edge_eV": 2.69, "share_on_the_guest": 0.65}, "film's_strain_energy_eV": 5.97, "atoms_within_3.6_Å_of_the_guest_xyz": "O -1.77 -0.48 0.54; N 0.40 1.56 -1.26; O 2.02 1.07 0.71; Si -1.53 -1.36 -1.41; Si 0.92 -2.21 1.06; Si 1.67 2.28 -0.36; O -0.41 -0.09 3.11; O -1.22 -2.82 -0.65; O -0.29 -2.46 2.16; Si -2.98 -0.16 1.53; O -0.24 2.34 2.52; Si -0.37 2.29 -2.63; O -1.48 3.21 0.39"}, "highest_top": {"distance_from_the_lowest_site_Å": 10.1, "film's_bonds_changed_since_then": {"broken": {"Si–O": 1}, "made": {"Si–N": 1, "Si–O": 2}}, "neighbours_Å": "O 2.26, O 2.26, Si 2.65, O 2.85, N 2.90", "guest's_Bader_charge_e": 0.53, "cell's_moment_μB": 4.0, "guest's_Hirshfeld_moment_μB": 3.52, "highest_filled_level": {"over_the_film's_valence_edge_eV": 2.2, "share_on_the_guest": 0.42}, "film's_strain_energy_eV": 2.28, "atoms_within_3.6_Å_of_the_guest_xyz": "O 0.60 0.92 -1.97; O -0.03 -1.12 1.96; Si -2.17 1.40 0.59; O -1.10 2.63 0.00; N -2.48 -0.11 1.50; Si -1.47 -0.69 2.74; Si 1.85 2.03 -1.64; O -0.67 -1.01 -3.18; N 1.63 3.05 -0.29; Si 0.16 3.49 0.53; Si 0.30 0.24 -3.53"}, "hops": [{"top_eV": 2.26, "neighbours_at_the_top_Å": "N 1.94, Si 2.40, N 2.43, N 2.48", "next_site_eV": 0.26, "neighbours_there_Å": "N 2.01, O 2.30, O 2.33, Si 2.55, O 2.57, Si 2.61", "guest_moves_Å": 1.5, "film's_largest_move_Å": 1.4, "lesser_sites_passed": 6}, {"top_eV": 2.13, "neighbours_at_the_top_Å": "N 1.73, Si 2.42, Si 2.44, O 2.59, O 2.64", "next_site_eV": 1.0, "neighbours_there_Å": "N 1.76, O 2.21, Si 2.45, Si 2.49, O 2.76", "guest_moves_Å": 2.5, "film's_largest_move_Å": 1.1, "lesser_sites_passed": 1}, {"top_eV": 4.65, "neighbours_at_the_top_Å": "O 2.08, N 2.10, O 2.19, Si 2.34, Si 2.41, N 2.61", "next_site_eV": 2.46, "neighbours_there_Å": "N 1.99, O 2.40, O 2.43, O 2.43, Si 2.50, Si 2.66", "guest_moves_Å": 4.0, "film's_largest_move_Å": 1.3, "lesser_sites_passed": 3}, {"top_eV": 3.85, "neighbours_at_the_top_Å": "N 2.10, O 2.11, Si 2.42", "next_site_eV": 2.06, "neighbours_there_Å": "O 1.87, N 1.98, O 2.33, Si 2.50, Si 2.70", "guest_moves_Å": 2.4, "film's_largest_move_Å": 1.4, "lesser_sites_passed": 2}, {"top_eV": 4.4, "neighbours_at_the_top_Å": "O 1.79, N 2.32, Si 2.47, O 2.70", "next_site_eV": 2.09, "neighbours_there_Å": "O 1.84, N 2.04, Si 2.43, Si 2.57", "guest_moves_Å": 0.9, "film's_largest_move_Å": 2.0, "lesser_sites_passed": 3}, {"top_eV": 4.65, "top_is": "a site with next to no barrier beside it", "neighbours_at_the_top_Å": "O 2.26, O 2.26, Si 2.65, O 2.85, N 2.90", "next_site_eV": 3.59, "neighbours_there_Å": "O 1.97, O 2.35, Si 2.43, O 2.87", "guest_moves_Å": 5.2, "film's_largest_move_Å": 1.2, "lesser_sites_passed": 9}], "film's_bonds_changed_at_the_end": {"broken": {"Si–O": 2}, "made": {"Si–N": 1, "Si–O": 2}}, "lasting_change_in_the_film_eV": -0.94}}}, "doubts": ["Some of these results are doubtful; see the notes after them."], "notes_on_the_results": {"doubts": ["At the highest top in cell 2, the state in r²SCAN, r²SCAN+rVV10, PBEsol, HSE06 and DD-PBE0 has a moment of about 4 μB, but the structure was found with 2.", "In cell 2 the single points put the barrier far from the search's own, so an electronic state probably differs."]}, "run_times": ["further relaxations at one charge, in r²SCAN at the searches' cutoff, in our DFT code, 2 runs (111 atoms): 134 to 173 s each on one H100.", "a stretch of the search for hops, in r²SCAN at the searches' cutoff, in our DFT code, 5 runs (111 atoms): 793 to 4,166 s each on one H100.", "searches for saddles and their ends with a learned potential, and not DFT, 4 runs (111 atoms): 696 to 799 s each on one shared H100.", "saddles from proposed paths, in r²SCAN at the searches' cutoff, in our DFT code, 2 runs (111 atoms): 607 to 754 s each on one H100.", "bands that could complete a lower chain, in r²SCAN at the searches' cutoff, in our DFT code, 2 runs (111 atoms): 93 to 126 s each on one H100.", "single points in r²SCAN, with the search for lower states, in our DFT code, 7 runs (110 to 111 atoms): 39 to 1,657 s each on 8 vCPUs (AMD EPYC 9755, Intel Xeon 6975P-C).", "single points in r²SCAN, then r²SCAN+rVV10, then PBEsol, with the search for lower states, in our DFT code, 6 runs (111 atoms): 255 to 539 s each on 8 vCPUs (AMD EPYC 9755).", "single points in HSE06, then DD-PBE0, with the search for lower states, in our DFT code, 6 runs (111 atoms): 33 to 53 s each on one H100.", "relaxations of the film with the guest taken out, in r²SCAN at the searches' cutoff, in our DFT code, 2 runs (110 atoms): 199 to 200 s each on 4 vCPUs (AMD EPYC 9755)."]}